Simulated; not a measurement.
{"formula": "Ba2Ti3O8", "space_group": "C2/m", "property": "Seebeck coefficient against doping and temperature", "of": {"carriers": "holes"}, "method": {"name": "Boltzmann equation at a constant relaxation time, on r²SCAN's bands with spin–orbit coupling", "program": "The DFT code and BoltzTraP2 26.3.1", "known_error": "In our only tests with gaps over 1 eV in r²SCAN, on three oxides and TiCoSb, whose gaps reach 2.2 eV, it fell short of all 14 measured coefficients, typically by a third."}, "notes": ["BoltzTraP2 interpolated the bands from 303 k-points that symmetry leaves distinct, and misses further points near the edges by about 1 meV.", "Each mass is that of one parabolic band with as many holes and the same conductivity or Seebeck coefficient.", "The values without an axis are for grains of all orientations side by side. In so low a symmetry the axes are the conductivity's principal ones, which are found anew at each doping and temperature.", "While one sign of carrier conducts, the coefficient depends on how the relaxation time changes with energy, and not on its length. The second set of values has scattering in proportion to the density of states, which in doped crystals missed measurements by more, nearly always falling short, and sometimes had the wrong sign.", "Doping only moves the Fermi level in the static crystal's bands, which is crude at 10²¹ per cm³. Phonon drag and polarons are left out, and whether the crystal can be so doped or so heated isn't calculated.", "The remaining notes are on the crystal's structure and ground state.", "In a wide-gap oxide of Ti, V, Nb, Ta, Mo or W, the gap in r²SCAN is typically 0 to 15% below the measured edge of absorption, by our tests."], "caution": "Some of these results are doubtful; see the notes after them.", "values": {"net_doping_per_cm3": [1e+18, 1e+19, 1e+20, 1e+21], "seebeck_coefficient_microvolt_per_K": {"300 K": [683, 485, 291, 123], "600 K": [779, 581, 384, 195], "900 K": [827, 629, 431, 237]}, "seebeck_coefficient_with_scattering_by_density_of_states_microvolt_per_K": {"300 K": [614, 417, 223, 55], "600 K": [710, 512, 315, 130], "900 K": [769, 570, 373, 182]}, "seebeck_coefficient_by_axis_microvolt_per_K": {"best conducting": {"300 K": [678, 479, 284, 110], "600 K": [766, 568, 370, 181], "900 K": [814, 616, 418, 224]}, "second": {"300 K": [660, 462, 266, 183], "600 K": [827, 629, 431, 233], "900 K": [853, 654, 456, 256]}, "third": {"300 K": [737, 540, 348, 92], "600 K": [754, 556, 358, 173], "900 K": [827, 629, 432, 244]}}, "conductivity_over_relaxation_time_1e18_per_ohm_m_s": {"300 K": [0.012, 0.12, 1.2, 10], "600 K": [0.0086, 0.086, 0.85, 7.6], "900 K": [0.0065, 0.065, 0.65, 6.0]}, "conductivity_over_relaxation_time_by_axis_1e18_per_ohm_m_s": {"best conducting": {"300 K": [0.024, 0.24, 2.3, 19], "600 K": [0.016, 0.16, 1.5, 13], "900 K": [0.011, 0.11, 1.1, 10]}, "second": {"300 K": [0.0069, 0.069, 0.67, 6.6], "600 K": [0.0063, 0.063, 0.63, 6.4], "900 K": [0.0057, 0.057, 0.56, 5.6]}, "third": {"300 K": [0.0055, 0.055, 0.56, 4.8], "600 K": [0.004, 0.039, 0.39, 3.2], "900 K": [0.0028, 0.028, 0.28, 2.5]}}, "fermi_level_below_the_valence_band_top_eV": {"300 K": [-0.14, -0.08, -0.02, 0.07], "600 K": [-0.35, -0.23, -0.11, 0.02], "900 K": [-0.58, -0.4, -0.22, -0.04]}, "conductivity_mass_in_electron_masses": {"300 K": [2.3, 2.3, 2.4, 2.8], "600 K": [3.3, 3.3, 3.3, 3.7], "900 K": [4.3, 4.3, 4.4, 4.7]}, "seebeck_mass_in_electron_masses": {"300 K": [4.4, 4.4, 4.4, 4.7], "600 K": [4.6, 4.6, 4.6, 4.6], "900 K": [4.4, 4.4, 4.4, 4.4]}, "highest_power_factor_over_relaxation_time_1e10_W_per_m_K2_s": {"300 K": 16, "600 K": 29, "900 K": 34}, "doping_at_that_power_factor_per_cm3": {"300 K": 7e+20, "600 K": 1e+21, "900 K": 1e+21}, "seebeck_coefficient_at_that_power_factor_microvolt_per_K": {"300 K": 147, "600 K": 195, "900 K": 237}, "gap_of_these_bands_eV": 3.09}, "structure": {"cell": {"a": 12.451, "b": 6.184, "c": 5.179, "beta": 109.71}, "sites": [["Ba", "4i", 0.2776, 0, 0.8266], ["Ti", "2a", 0, 0, 0], ["Ti", "4h", 0, 0.264, 0.5], ["O", "4i", 0.09, 0, 0.3957], ["O", "4i", 0.4026, 0, 0.5192], ["O", "8j", 0.0881, 0.2157, 0.8802]], "relaxed_in": "r²SCAN", "starting_structure": "a calculated one from the Alexandria database"}, "ground_state": {"method": "r²SCAN", "program": "dft", "energy_above_hull_meV_per_atom": 77, "magnetic_order": "none"}, "notes_on_the_results": {"notes": ["The bands have a gap of 3.09 eV, against a gap of 3.09 eV without spin–orbit coupling.", "Within 0.3 eV of their top, the valence bands have maxima at a point near k = (0, 0.28, 0) (2 valleys), at the zone-boundary point k = (0.5, 0.5, −0.5) (one valley, 0.09 eV lower) and at a point near k = (0.35, 0.54, −0.36) (4 valleys, 0.16 eV lower). Here k is in the reciprocal axes of the conventional cell. Valleys with a barrier of under 15 meV between them count as one.", "The highest power factor is sought among the dopings of 10¹⁷ to 10²¹ per cm³ that give the coefficient the carriers' own sign, and leave the Fermi level within 0.5 eV of the gap. At 600 and 900 K it is still rising at one of those limits."]}, "run_times": {"this_property": ["r²SCAN+SOC single point with band energies, 3 runs (13 atoms, 48 k-points): from 11 s (bands at 25 k-points) to 54 s (bands at 255 k-points) on 16 vCPUs (AMD EPYC), summing to 83 s.", "BoltzTraP2, band interpolation and Boltzmann transport (13 atoms, 16 bands, 303 irreducible k-points): 9 s on 4 vCPUs (AMD EPYC).", "BoltzTraP2, band interpolation and search for valleys (13 atoms, 16 bands, 303 irreducible k-points): 4 s on 4 vCPUs (AMD EPYC).", "Together these used 23 vCPU-minutes."]}}